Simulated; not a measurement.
{"material": "amorphous SiO₂/largely crystalline HfO₂ with an oxide layer of 50% Nb and 50% Sc, at 10.9×10¹⁴ cations/cm²", "family": "thinner and thicker dipole layers between amorphous silica and largely crystalline hafnia", "design": {"dopant": "Nb", "codopant": "Sc", "share": 50, "cations": 12}, "added_cations_1e14_per_cm2": {"Nb": 5.44, "Sc": 5.44}, "method": "Learned potentials made this structure. NEP89 quenched the two films, and PET-MAD relaxed them, and then, with every mass set to 25 u, melted the middle of the stack at 5000 K, held it at 3200 K for 4.5 ps, cooled it to 1400 K in 9 ps and then to 100 K, and relaxed it. r²SCAN at 500 eV (PAW, Γ point, dipole correction) then relaxed it for up to 12 steps, towards 0.12 eV/Å. Atoms tagged 0 stayed where the potentials put them, and those tagged 2 moved as one body. The undoped stacks' and crystalline oxides' values were calculated beforehand in the DFT code, with the same PAW files. A threshold shift is the vacuum step of a blank, which is the same stack with a layer of HfO₂, less this stack's. The blank's layer has as many cations as this one. What HSE06 adds to the blank is taken from a blank with eight. No cell was tested for whether bonds still join the silica to the hafnia.", "check_against_measurements": "At this dose the method failed its check. With La, Al and Y, mean shifts from the blank were 0.37 V off, where predicting no shift gives 0.29, though the three came out in the measured order. From the stack with no layer, which wasn't the check's zero, they were 0.20 V off. The measured values were interpolated or scaled from other doses, and the other elements and quantities are unchecked at this one. No measured shift was compared for Nb. Measured with Sc alone, in other stacks: −0.05 V for a whole film of its oxide, with fixed charge taken out (Adachi et al., ECS Transactions 11(4), 157, 2007).", "limits": "There is no silicon channel, gate metal or fixed charge, and the layer was put at the interface by hand. The potentials have no explicit long-range electrostatics. PET-MAD's energies favour large dipoles more than r²SCAN's do, so it probably exaggerates differences between layers. The slab's free faces can set its gap. The melt's height is fixed by an assumed volume for each oxide, which the added thickness mostly repeats.", "note": "This is one small glass. Its step scatters from glass to glass by 0.6 to 1.2 V, depending on the layer, so only the mean of many is a prediction. A state's shares are as the DFT code divides it among the atoms, and another division would give other shares.", "zero_of_the_shifts": "The blank only adds HfO₂ to HfO₂, which should shift nothing, yet its vacuum step lies 0.41 ± 0.05 V from that of the stack with no layer, for an unknown cause. So the zero of these shifts is unsure by about that much, and those from the blank were mostly more negative than the measured ones. This layer's mean shift is negative from the blank and positive from the stack with no layer, so the calculation doesn't show which way it moves a threshold.", "threshold_shift_of_all_cells_V": {"mean": -0.199, "standard_error": 0.065, "cells": 128, "mean_from_the_stack_with_no_layer": 0.211}, "r2SCAN": {"vacuum_step_hafnia_less_silica_eV": -0.786, "slab_gap_eV": 3.205, "highest_filled_state_shares": {"Si": 0.0, "O": 0.95, "Hf": 0.04, "Sc": 0.0, "Nb": 0.0}, "lowest_empty_state_shares": {"Si": 0.01, "O": 0.37, "Hf": 0.0, "Sc": 0.02, "Nb": 0.6}, "threshold_shift_V": -0.934, "largest_force_left_eV_per_angstrom": 0.111, "dopants": {"Nb": {"effective_coordination_number": 4.34, "oxygen_bond_angstrom": 1.892, "share_of_its_oxygens_on_Si": 0.37, "share_of_its_oxygens_on_Hf": 0.3}, "Sc": {"effective_coordination_number": 5.14, "oxygen_bond_angstrom": 2.086, "share_of_its_oxygens_on_Si": 0.33, "share_of_its_oxygens_on_Hf": 0.5}}, "Si_O_Si_bridges": 37, "oxygens_on_one_Si": 23, "O_O_bonds": 0}, "structure_from_the_learned_potentials": {"cell_angstrom": [10.5, 10.5, 31.0], "elements": "Si O O Si Si O O O O Si O O O Si O Si O Si O O O O Si O Si Si Si Si O O Si O O O Si Si Si Si O O O O Si O O O Si O O O O O O O O Si O O O O O O O O O Si O Si O Si O Si O O O Hf O O Hf O Hf Hf Hf O O Hf Hf O Hf O O O Hf O Hf O O O O O Hf Hf O O Hf O Hf O O O O O O Hf Hf O O Hf O O O O O Hf O Hf O O O Hf O Hf O O O Hf Hf O O Hf O O O O O O Sc Sc Nb O Nb Sc Sc O Nb Sc O Nb O O O O O O O Nb O O O O O O O O O Nb Sc O O O", "tags": "011110101110101011011100011100110011010010000101001111111101111000100001212211212121211222211211112122212211112111122122121122222212211212112121111111111111111111111111111111111111", "positions_angstrom": [[6.169, 8.598, 8.653], [1.227, 2.675, 11.825], [0.454, 5.358, 17.383], [9.748, 10.052, 11.106], [2.314, 8.392, 20.672], [3.147, 6.063, 6.894], [3.55, 6.479, 10.94], [7.966, 6.501, 6.15], [5.396, 8.141, 10.002], [8.067, 6.526, 12.325], [7.267, 5.131, 12.494], [3.481, 0.656, 8.314], [9.985, 3.2, 9.793], [1.668, 5.991, 7.584], [4.779, 8.148, 12.608], [1.436, 3.488, 6.285], [2.182, 9.424, 13.616], [8.873, 3.014, 15.852], [7.749, 8.847, 8.844], [7.528, 2.398, 16.549], [5.2, 1.056, 10.345], [1.31, 7.414, 11.777], [9.06, 3.06, 6.63], [9.16, 4.525, 7.275], [2.323, 1.757, 8.501], [9.326, 5.353, 17.206], [0.239, 3.75, 11.119], [1.929, 6.43, 10.683], [2.502, 4.258, 5.272], [5.231, 5.897, 5.494], [8.708, 7.778, 9.594], [3.221, 1.867, 19.509], [0.892, 1.212, 9.023], [1.892, 6.64, 9.064], [4.234, 7.944, 11.104], [2.172, 0.757, 20.047], [6.396, 6.218, 6.638], [2.264, 9.949, 12.065], [6.425, 4.864, 7.575], [9.197, 1.808, 7.664], [9.512, 6.55, 12.919], [5.918, 7.503, 7.494], [6.14, 3.351, 6.998], [2.119, 2.193, 6.949], [5.834, 2.175, 8.068], [2.865, 2.656, 9.782], [3.899, 4.96, 5.921], [10.202, 2.521, 16.56], [10.445, 3.09, 5.69], [4.702, 3.563, 6.249], [3.926, 7.842, 20.681], [3.984, 3.111, 12.199], [1.176, 5.006, 10.859], [2.217, 0.71, 17.374], [7.478, 10.477, 15.264], [2.742, 2.4, 11.402], [9.537, 3.915, 12.157], [9.141, 0.699, 10.145], [7.493, 2.953, 6.116], [0.731, 10.308, 11.664], [7.939, 6.978, 10.78], [9.853, 8.668, 10.283], [3.072, 0.896, 12.0], [9.209, 6.753, 8.482], [0.376, 6.528, 6.663], [5.028, 0.92, 8.732], [8.662, 10.005, 12.331], [9.854, 1.72, 9.146], [5.696, 10.062, 8.232], [9.309, 6.097, 7.033], [1.32, 4.409, 7.645], [5.474, 7.296, 13.792], [7.359, 10.106, 23.91], [4.859, 3.101, 16.046], [2.105, 2.37, 25.676], [5.609, 3.742, 24.201], [5.557, 0.747, 17.436], [9.113, 0.916, 21.51], [3.861, 6.325, 25.304], [0.267, 3.576, 20.14], [2.109, 3.74, 24.203], [5.227, 9.643, 20.337], [9.108, 8.992, 24.203], [1.389, 6.645, 15.063], [5.612, 5.18, 25.727], [7.025, 1.794, 21.635], [9.26, 9.974, 20.109], [7.358, 7.58, 23.719], [0.361, 6.327, 25.304], [0.356, 7.579, 23.719], [9.109, 7.622, 25.677], [7.196, 5.956, 19.984], [3.829, 2.702, 21.421], [5.611, 10.43, 25.726], [3.834, 1.927, 17.388], [8.877, 0.42, 18.35], [0.616, 8.653, 20.104], [8.909, 6.07, 21.966], [2.106, 7.62, 25.679], [5.868, 6.062, 17.657], [2.108, 8.991, 24.205], [7.361, 6.327, 25.303], [3.854, 7.579, 23.72], [1.928, 6.637, 20.965], [0.359, 1.078, 25.301], [0.359, 10.105, 23.913], [0.171, 2.214, 21.588], [5.692, 6.187, 22.075], [5.643, 3.333, 22.085], [8.652, 4.45, 18.34], [0.355, 2.328, 23.717], [2.938, 8.678, 16.478], [1.916, 8.823, 22.171], [0.016, 7.28, 21.61], [7.31, 7.287, 21.688], [9.109, 10.43, 25.727], [3.852, 2.328, 23.718], [8.91, 4.587, 20.377], [0.361, 4.856, 23.914], [2.11, 10.429, 25.727], [3.891, 4.686, 20.25], [5.606, 2.372, 25.672], [5.052, 0.959, 21.338], [3.824, 6.024, 21.814], [2.112, 5.179, 25.728], [3.859, 1.078, 25.302], [9.106, 2.372, 25.673], [3.859, 4.855, 23.913], [5.607, 7.621, 25.675], [9.109, 3.742, 24.201], [3.962, 5.659, 16.046], [7.36, 1.078, 25.3], [3.858, 10.104, 23.913], [0.594, 0.797, 19.657], [5.368, 2.991, 18.626], [5.608, 8.992, 24.202], [4.429, 4.73, 18.232], [7.354, 2.331, 23.716], [5.994, 8.915, 21.955], [7.06, 1.711, 18.399], [9.11, 5.18, 25.727], [2.901, 6.246, 18.192], [7.36, 4.857, 23.911], [2.353, 3.924, 22.139], [5.755, 0.309, 13.28], [2.316, 4.047, 14.851], [1.449, 5.231, 19.314], [0.171, 0.868, 17.396], [7.209, 7.118, 18.517], [0.55, 10.327, 15.737], [2.081, 5.316, 16.137], [5.923, 1.369, 15.34], [4.49, 7.534, 16.909], [2.75, 3.737, 17.654], [2.375, 10.127, 15.564], [4.329, 4.141, 14.41], [8.036, 8.312, 19.846], [7.869, 3.393, 12.846], [3.122, 9.128, 10.961], [7.122, 7.56, 13.294], [7.208, 2.246, 11.549], [7.014, 0.26, 20.058], [8.702, 2.529, 14.3], [9.465, 8.625, 14.574], [3.822, 0.877, 15.374], [5.44, 1.647, 12.135], [5.076, 5.78, 13.694], [10.232, 6.088, 19.897], [2.093, 1.301, 21.603], [9.107, 8.735, 22.034], [2.958, 9.824, 19.908], [8.644, 6.868, 17.285], [6.042, 2.872, 13.719], [9.092, 3.442, 22.123], [8.901, 4.658, 15.783], [7.975, 9.335, 13.982], [0.538, 7.593, 13.575], [7.595, 2.839, 20.076], [5.5, 8.018, 15.224], [5.742, 8.458, 18.549]]}, "structure_after_r2SCAN": {"cell_angstrom": [10.5, 10.5, 31.0], "elements": "Si O O Si Si O O O O Si O O O Si O Si O Si O O O O Si O Si Si Si Si O O Si O O O Si Si Si Si O O O O Si O O O Si O O O O O O O O Si O O O O O O O O O Si O Si O Si O Si O O O Hf O O Hf O Hf Hf Hf O O Hf Hf O Hf O O O Hf O Hf O O O O O Hf Hf O O Hf O Hf O O O O O O Hf Hf O O Hf O O O O O Hf O Hf O O O Hf O Hf O O O Hf Hf O O Hf O O O O O O Sc Sc Nb O Nb Sc Sc O Nb Sc O Nb O O O O O O O Nb O O O O O O O O O Nb Sc O O O", "tags": "011110101110101011011100011100110011010010000101001111111101111000100001212211212121211222211211112122212211112111122122121122222212211212112121111111111111111111111111111111111111", "positions_angstrom": [[6.169, 8.598, 8.653], [1.257, 2.662, 11.816], [0.504, 5.353, 17.292], [9.776, 10.035, 11.087], [2.366, 8.383, 20.567], [3.147, 6.063, 6.894], [3.567, 6.474, 10.933], [7.966, 6.501, 6.15], [5.413, 8.134, 9.999], [8.076, 6.534, 12.317], [7.298, 5.13, 12.491], [3.481, 0.656, 8.314], [10.004, 3.201, 9.788], [1.668, 5.991, 7.584], [4.788, 8.172, 12.59], [1.436, 3.488, 6.285], [2.211, 9.41, 13.57], [8.925, 2.996, 15.782], [7.749, 8.847, 8.844], [7.58, 2.397, 16.49], [5.21, 1.055, 10.336], [1.316, 7.42, 11.746], [9.06, 3.06, 6.63], [9.16, 4.525, 7.275], [2.323, 1.757, 8.501], [9.379, 5.363, 17.095], [0.275, 3.745, 11.112], [1.949, 6.423, 10.676], [2.502, 4.258, 5.272], [5.231, 5.897, 5.494], [8.714, 7.785, 9.587], [3.259, 1.846, 19.41], [0.892, 1.212, 9.023], [1.892, 6.64, 9.064], [4.246, 7.94, 11.093], [2.223, 0.733, 19.959], [6.396, 6.218, 6.638], [2.283, 9.942, 12.026], [6.425, 4.864, 7.575], [9.197, 1.808, 7.664], [9.523, 6.576, 12.903], [5.918, 7.503, 7.494], [6.14, 3.351, 6.998], [2.119, 2.193, 6.949], [5.834, 2.175, 8.068], [2.877, 2.662, 9.767], [3.899, 4.96, 5.921], [10.262, 2.526, 16.49], [10.445, 3.09, 5.69], [4.702, 3.563, 6.249], [3.986, 7.843, 20.591], [4.027, 3.096, 12.165], [1.222, 4.992, 10.85], [2.256, 0.691, 17.287], [7.524, 10.451, 15.267], [2.772, 2.388, 11.39], [9.582, 3.946, 12.15], [9.152, 0.693, 10.145], [7.493, 2.953, 6.116], [0.76, 10.31, 11.623], [7.949, 6.989, 10.774], [9.881, 8.671, 10.236], [3.094, 0.883, 11.971], [9.209, 6.753, 8.482], [0.376, 6.528, 6.663], [5.028, 0.92, 8.732], [8.724, 9.945, 12.328], [9.854, 1.72, 9.146], [5.696, 10.062, 8.232], [9.309, 6.097, 7.033], [1.32, 4.409, 7.645], [5.49, 7.309, 13.764], [7.421, 10.083, 23.803], [4.917, 3.072, 15.992], [2.167, 2.348, 25.568], [5.671, 3.719, 24.093], [5.602, 0.725, 17.39], [9.181, 0.911, 21.416], [3.923, 6.303, 25.196], [0.316, 3.565, 20.018], [2.171, 3.718, 24.096], [5.279, 9.633, 20.235], [9.17, 8.969, 24.096], [1.433, 6.564, 14.965], [5.673, 5.157, 25.619], [7.095, 1.791, 21.542], [9.308, 9.964, 20.024], [7.419, 7.557, 23.612], [0.423, 6.304, 25.196], [0.418, 7.556, 23.611], [9.17, 7.599, 25.569], [7.238, 5.947, 19.888], [3.891, 2.686, 21.311], [5.672, 10.408, 25.619], [3.882, 1.902, 17.314], [8.935, 0.418, 18.261], [0.685, 8.632, 19.994], [8.967, 6.057, 21.866], [2.168, 7.598, 25.571], [5.899, 6.045, 17.585], [2.17, 8.968, 24.097], [7.422, 6.304, 25.195], [3.915, 7.556, 23.612], [1.992, 6.627, 20.873], [0.421, 1.055, 25.194], [0.421, 10.082, 23.805], [0.242, 2.214, 21.479], [5.749, 6.183, 21.981], [5.704, 3.319, 21.981], [8.694, 4.484, 18.24], [0.417, 2.306, 23.609], [2.914, 8.638, 16.403], [1.985, 8.827, 22.066], [0.076, 7.261, 21.513], [7.368, 7.274, 21.577], [9.171, 10.407, 25.619], [3.914, 2.306, 23.61], [8.965, 4.584, 20.271], [0.422, 4.833, 23.806], [2.171, 10.406, 25.62], [3.94, 4.67, 20.177], [5.668, 2.349, 25.565], [5.115, 0.957, 21.218], [3.889, 6.031, 21.735], [2.174, 5.156, 25.621], [3.921, 1.055, 25.194], [9.168, 2.349, 25.565], [3.921, 4.832, 23.806], [5.668, 7.599, 25.567], [9.171, 3.72, 24.093], [4.003, 5.622, 15.956], [7.422, 1.056, 25.192], [3.92, 10.082, 23.806], [0.644, 0.78, 19.576], [5.421, 2.964, 18.573], [5.67, 8.97, 24.095], [4.497, 4.695, 18.177], [7.416, 2.308, 23.609], [6.066, 8.907, 21.838], [7.121, 1.682, 18.329], [9.172, 5.158, 25.619], [2.98, 6.249, 18.107], [7.422, 4.835, 23.803], [2.382, 3.876, 22.035], [5.834, 0.318, 13.237], [2.386, 3.961, 14.787], [1.508, 5.227, 19.221], [0.21, 0.858, 17.317], [7.259, 7.101, 18.412], [0.582, 10.335, 15.648], [2.133, 5.245, 16.048], [5.974, 1.335, 15.292], [4.469, 7.501, 16.891], [2.809, 3.729, 17.589], [2.407, 10.116, 15.513], [4.398, 4.138, 14.363], [8.094, 8.294, 19.724], [7.919, 3.398, 12.814], [3.131, 9.114, 10.92], [7.136, 7.568, 13.282], [7.259, 2.269, 11.502], [7.092, 0.246, 19.98], [8.74, 2.483, 14.241], [9.5, 8.587, 14.617], [3.891, 0.837, 15.325], [5.502, 1.66, 12.107], [5.109, 5.793, 13.619], [10.295, 6.08, 19.799], [2.157, 1.276, 21.508], [9.173, 8.722, 21.914], [3.016, 9.809, 19.791], [8.687, 6.87, 17.157], [6.092, 2.883, 13.679], [9.151, 3.426, 22.012], [8.954, 4.641, 15.681], [8.034, 9.308, 13.995], [0.566, 7.596, 13.558], [7.674, 2.828, 19.976], [5.49, 8.005, 15.205], [5.786, 8.434, 18.462]]}, "run_times": ["melt and quench of 2 cells with the learned potential PET-MAD, 64 runs (180 atoms): 2,268 to 5,567 s each on 4 vCPUs (AMD EPYC, Intel Xeon).", "r²SCAN relaxation, 128 runs (180 atoms): 93 to 1,139 s each on 16 vCPUs (AMD EPYC, Intel Xeon).", "HSE06 single point, 4 runs (180 atoms): 490 to 1,133 s each on 16 vCPUs (AMD EPYC, Intel Xeon)."]}